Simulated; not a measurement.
{"film": "amorphous In–Ga–Zn oxide (In:Ga:Zn = 1:2:1)", "defect": "one added H", "method": "Plane-wave PAW DFT in VASP 6.6.1, with the potentials In_d, Ga_d_GW, Zn, O and H, at 450 eV, in a periodic amorphous cell of about 72 metal atoms, made self-consistent at the one k-point (¼, ¼, ¼). Each run begins with a rough one in PBEsol, which in a charged cell gives a BRMIX warning, as it starts from neutral atoms. Every run is a single point at a structure that r²SCAN relaxed in our DFT code, in a cell that a learned potential had quenched. A defect's structure is a minimum from a search about one site. It needn't be the lowest there, nor its charge the stable one. The cell has one defect for about 100 O, and a uniform background cancels any charge. Its O are matched to the perfect film's by the least movement, which also names any vacant site, and a distance from the defect is from the nearest of that site and its H. The O K edge is the absorption of X-rays by one O's 1s electron, in the dipole approximation, as the mean of three polarisations. The cell is made self-consistent, without spin, with a whole 1s electron or half of one taken from that O and from the cell, in the meta-GGA r²SCAN or LAK. With that density held, the empty levels are found at four special k-points. A line's energy is its level, plus the cost in total energy of the whole hole in the same functional, plus one constant for each method, which puts crystalline ZnO's highest peak at 537.6 eV, the median of seven published spectra, which span 1.1 eV. Lines are Gaussians, 1 eV wide at half height, and there are no vibrations or excitations of a second electron. Everything is for 528 to 548 eV. The edge is where the cross-section first reaches 0.25 Mb, the mean energy is weighted by it, and a peak is a maximum that stands out by 3% of the highest. An initial-state shift is the depth of r²SCAN's 1s level with no hole, less the mean in the perfect cell. For that, the levels of the half of the atoms that lie furthest from the defect are aligned with the perfect cell's. The O is the hydroxyl's, or at a vacancy the one within 4 Å whose level the vacancy changes most, up or down. It's compared with the O at the same site of the perfect film. A film's spectrum would be the mean over all its O. The initial-state shifts aren't corrected for the charged defect's periodic images or background. In, Ga and Zn count as bonded to O within 2.65, 2.35 and 2.5 Å, and to H within 2.45, 2.2 and 2.25, and H to O within 1.3.", "film's_making": "The film is modelled by 8 cubic, periodic and stoichiometric cells of 171 atoms, with no surface and no hydrogen of their own. A learned potential cooled each from a melt, at 10 K/ps from 1,900 to 700 K, at no pressure. r²SCAN relaxed the cells to zero pressure, though a cube keeps a shear stress of about 1 GPa, and aged them: it put a vacancy (neutral, and +2) or a proton at each O, or a hydride beside each metal atom, relaxed, undid that and relaxed again, and kept any form that was over 0.04 eV lower with no O–O or metal–metal bond. A wider search can still find lower ones. A sputtered or ALD film isn't made so, and its structure may differ.", "known_errors": "At three sites in r²SCAN with a whole hole, a 3×3×3 mesh in place of the four k-points changed the cross-section by 1% on average, and moved the edge and peaks by at most 0.1 eV, though a faint peak can come or go. No larger cell was tried, and no second code has repeated a spectrum.", "lab_check": "Six measured peaks of crystalline β-Ga₂O₃, In₂O₃ and Mg(OH)₂ were compared with our nearest ones. On the scale that we had fixed beforehand, from the highest peaks of ZnO and MgO, r²SCAN's with a whole hole were 1.0 eV off on average, or 30% of the peaks' spacing, which misses our bar of 15%. That matched different peaks of MgO, so after seeing the spectra we set the scale here on ZnO alone. On it the miss is 0.5 eV (15%) with a whole hole in either functional, which is no fresh test. Half a hole does as well on the oxides, but gives no separate first peak in the hydroxide. The heights weren't checked, and we found no measured spectrum of a film like these or of a defect.", "series": "O K edges: added H atoms in amorphous In–Ga–Zn oxide (In:Ga:Zn = 1:2:1)", "cell": {"name": "cell 4, site 90", "atoms_with_no_defect": "In18 Ga36 Zn18 O99", "side_Å": 12.97, "film's_density_g/cm³": 5.66}, "charge": "+1", "hydrogen_is": "a hydroxyl", "atoms_within_4_Å_of_the_defect_or_described_below,_by_their_numbers_in_this_cell,_xyz_in_Å": "H 171: 0.00 0.00 0.00; O 90: -0.77 -0.43 0.40; Zn 67: -0.26 -0.70 2.34; Zn 61: -2.33 0.79 0.14; Zn 59: -0.93 -2.21 -0.68; O 88: 0.38 2.55 -0.05; O 133: -0.09 -1.39 -2.21; O 122: 1.55 -1.22 1.92; O 151: 2.81 0.98 0.60; Ga 52: 1.73 2.39 1.18; Ga 39: 0.76 2.46 -1.87; O 145: -2.92 0.35 -1.62; O 100: -0.79 1.96 -2.72; In 9: -1.56 -0.17 -3.09; O 166: 2.26 1.41 -2.30; O 157: -1.20 0.64 3.27; Ga 40: 3.15 -0.39 1.85; O 72: -2.58 2.56 0.80; Ga 31: 3.48 0.72 -1.10; Ga 23: 1.23 -3.05 1.77; O 119: -0.11 -3.70 0.51; O 136: 1.37 2.02 2.92; O 156: 3.17 -1.15 -1.78; O 73: -0.52 -2.58 2.80; O 93: -2.63 -2.81 -0.04; O 74: -3.58 -0.07 1.61; Zn 56: -1.03 3.75 0.86", "O": "atom 90", "is": "a hydroxyl's O", "neighbours_(and_how_many_O_each_metal_has)": "Zn at 1.99 Å (4 O), Zn at 2.03 Å (4 O), Zn at 2.09 Å (4 O); H at 0.967 Å", "from_the_defect_Å": 0.97, "in_the_perfect_film": "Zn at 1.93 Å (4 O), Zn at 1.94 Å (4 O), Zn at 2.01 Å (4 O), Ga at 2.02 Å (5 O)", "moved_from_there_Å": 0.82, "initial-state_shift_in_r²SCAN_eV": 0.92, "of_which_the_change_from_the_perfect_film_eV": 1.32, "absorption_in_the_perfect_film": {"cross-section_in_Mb_at_every_0.5_eV_from_528_eV": {"r²SCAN, whole hole": "0.00 0.00 0.00 0.00 0.00 0.00 0.02 0.05 0.12 0.23 0.39 0.64 0.90 1.12 1.10 0.93 0.89 0.95 0.97 0.87 0.81 0.74 0.65 0.58 0.49 0.44 0.46 0.51 0.53 0.54 0.55 0.48 0.39 0.34 0.34 0.34 0.34 0.35 0.35 0.36 0.35", "r²SCAN, half a hole": "0.00 0.00 0.00 0.00 0.01 0.02 0.05 0.09 0.15 0.23 0.36 0.52 0.71 0.95 1.12 0.99 0.93 1.04 1.11 1.11 1.05 0.92 0.85 0.80 0.67 0.60 0.62 0.63 0.64 0.70 0.66 0.55 0.48 0.46 0.44 0.42 0.41 0.42 0.42 0.41 0.40", "LAK, whole hole": "0.00 0.00 0.00 0.00 0.00 0.01 0.03 0.08 0.16 0.28 0.47 0.69 0.88 1.03 0.99 0.87 0.86 0.96 0.95 0.81 0.76 0.70 0.62 0.55 0.48 0.43 0.45 0.50 0.50 0.51 0.53 0.46 0.38 0.35 0.35 0.34 0.33 0.34 0.34 0.34 0.34"}, "peaks_in_eV_(and_Mb)": {"r²SCAN, whole hole": "534.7 (1.14), 536.8 (0.98), 542.9 (0.56)", "r²SCAN, half a hole": "535.0 (1.12), 537.2 (1.11), 542.6 (0.70)", "LAK, whole hole": "534.6 (1.04), 536.7 (0.98), 542.9 (0.53)"}, "edge_eV": {"r²SCAN, whole hole": 532.6, "r²SCAN, half a hole": 532.59, "LAK, whole hole": 532.41}, "mean_energy_eV": {"r²SCAN, whole hole": 538.83, "r²SCAN, half a hole": 539.18, "LAK, whole hole": 538.76}}, "absorption_with_the_defect": {"cross-section_in_Mb_at_every_0.5_eV_from_528_eV": {"r²SCAN, whole hole": "0.00 0.00 0.00 0.00 0.00 0.00 0.00 0.00 0.00 0.02 0.08 0.19 0.38 0.60 0.82 1.08 1.29 1.47 1.38 1.20 0.99 0.83 0.81 0.82 0.77 0.68 0.60 0.54 0.48 0.46 0.48 0.51 0.53 0.52 0.49 0.43 0.35 0.30 0.30 0.34 0.40", "r²SCAN, half a hole": "0.00 0.00 0.00 0.00 0.00 0.00 0.00 0.00 0.00 0.02 0.04 0.10 0.17 0.25 0.41 0.58 0.76 1.06 1.36 1.42 1.26 1.15 1.11 1.14 1.08 0.91 0.81 0.75 0.68 0.65 0.65 0.65 0.69 0.70 0.63 0.52 0.42 0.38 0.40 0.45 0.47", "LAK, whole hole": "0.00 0.00 0.00 0.00 0.00 0.00 0.00 0.00 0.00 0.04 0.14 0.30 0.50 0.68 0.85 1.04 1.22 1.36 1.24 1.13 0.96 0.80 0.80 0.79 0.76 0.68 0.59 0.52 0.47 0.45 0.45 0.49 0.52 0.51 0.48 0.42 0.35 0.30 0.29 0.33 0.38"}, "peaks_in_eV_(and_Mb)": {"r²SCAN, whole hole": "536.6 (1.48), 544.0 (0.53)", "r²SCAN, half a hole": "537.3 (1.44), 544.3 (0.70)", "LAK, whole hole": "536.5 (1.36), 544.1 (0.52)"}, "edge_eV": {"r²SCAN, whole hole": 533.68, "r²SCAN, half a hole": 534.48, "LAK, whole hole": 533.36}, "mean_energy_eV": {"r²SCAN, whole hole": 539.42, "r²SCAN, half a hole": 540.29, "LAK, whole hole": 539.32}}, "change_from_the_perfect_film_eV": {"edge": {"r²SCAN, whole hole": 1.09, "r²SCAN, half a hole": 1.89, "LAK, whole hole": 0.96}, "mean energy": {"r²SCAN, whole hole": 0.59, "r²SCAN, half a hole": 1.1, "LAK, whole hole": 0.56}}, "run_times": ["r²SCAN ground state, with core levels and field gradients, in VASP, 2 runs (171 to 172 atoms): 852 to 1,137 s each on 16 vCPUs (AMD EPYC).", "r²SCAN single point with a core hole, and its absorption at that density, in VASP, 2 runs (171 to 172 atoms): 1,502 to 2,749 s each on 16 vCPUs (AMD EPYC, Intel Xeon).", "r²SCAN single point with half a core hole, and its absorption at that density, in VASP, 2 runs (171 to 172 atoms): 2,323 to 2,477 s each on 16 vCPUs (AMD EPYC, Intel Xeon).", "LAK single point with a core hole, and its absorption at that density, in VASP, 2 runs (171 to 172 atoms): 2,107 to 2,601 s each on 16 vCPUs (Intel Xeon).", "LAK ground state, with core levels and field gradients, in VASP, 2 runs (171 to 172 atoms): 567 to 1,012 s each on 16 vCPUs (AMD EPYC, Intel Xeon)."]}